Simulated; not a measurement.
{"formula": "Ba2VOF6", "space_group": "Cc", "property": "band gap", "method": {"name": "HSE06, without phonons or spin–orbit coupling", "program": "dft", "known_error": "In our tests on seven magnetic oxides of Ti or V, HSE06's gap was 0.9 to 2.2 eV wider than the measured one."}, "notes": ["The least direct gap is taken within one spin.", "Excitations within a partly filled d shell can absorb light far below this gap.", "Coordinates of k are in the reciprocal axes of the conventional cell.", "The remaining notes are on the crystal's structure and ground state.", "r²SCAN+U can choose the wrong magnetic order, or give one to a crystal that really has none.", "A U can give moments to a compound with one d electron that really has none, as it does the metal SrVO₃, and VO₂, whose ions really pair."], "caution": "The crystal's structure or ground state is in some doubt; see the notes after the results.", "structure": {"cell": {"a": 11.385, "b": 9.262, "c": 7.188, "beta": 126.37}, "sites": [["Ba", "4a", 0, 0.1222, 0], ["Ba", "4a", 0.1999, 0.3298, 0.657], ["V", "4a", 0.373, 0.0089, 0.5729], ["O", "4a", 0.3693, 0.0583, 0.7896], ["F", "4a", 0.0551, 0.4092, 0.173], ["F", "4a", 0.1864, 0.0867, 0.8867], ["F", "4a", 0.2799, 0.1827, 0.3917], ["F", "4a", 0.3153, 0.46, 0.0501], ["F", "4a", 0.4699, 0.1702, 0.1962], ["F", "4a", 0.4997, 0.3513, 0.8714]], "relaxed_in": "r²SCAN+U (U = 1 eV on V)", "starting_structure": "a guess, made by putting other elements into another crystal's structure, and relaxing or resizing it with learned potentials"}, "values": {"band_gap_eV": 3.52, "gap_type": "indirect, but nearly direct", "valence_top_at": "Γ", "conduction_bottom_at": "zone-boundary point k = (0.5, 0.5, 0)", "least_direct_gap_eV": 3.54, "least_direct_gap_at": "zone-boundary point k = (0.5, 0.5, 0)", "sizes_of_the_largest_moments_within_atomic_spheres_μB": {"V": 0.74}}, "ground_state": {"method": "r²SCAN+U", "program": "dft", "energy_above_hull_meV_per_atom": 0, "band_gap_eV": 1.75, "magnetic_order": "ferromagnetic", "kind_of_order_is_decided_in_this_method": false}, "notes_on_the_results": {"notes": ["Both edges belong to the majority spin.", "The remaining notes are on the crystal's structure and ground state.", "The magnetic order is undecided, since the lowest states are too close to rank with confidence."]}, "run_times": {"this_property": ["HSE06 single point with band energies (20 atoms, 3×3×3 k-mesh, bands at 5 k-points, spin-polarised): 91 s on 16 vCPUs (AMD EPYC)."]}}